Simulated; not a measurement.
{"fragment": "SiClI", "formula": "SiClI", "face": "ScSi(010)", "about": "Part of a network of reactions for the thermal atomic layer deposition of ScSi on itself. The slab was cut from the crystal at rev-vdW-DF2's lattice (a = 3.975, b = 9.870, c = 3.658 Å), and is 7.6 Å thick, with its lowest 50% of atoms held and Sc and Si outermost. In rev-vdW-DF2 it had the lowest surface energy of 26 endings of 9 low-index faces that aren't polar, each in its smallest cell, at chemical potentials midway between those of the film's equilibria with its two neighbouring solids. In rev-vdW-DF2's tests of this slab with Cl, CO and an adatom, a finer k-mesh than the energies' moved an energy of adsorption by up to 0.01 eV (0.6%), a wider cell (where the site was the same) by 0.007 eV (0.3%), and more held layers by 0.02 eV (1.1%), where the percentages are of those energies' mean size. Its low work function can bring the program's warning of density in the vacuum, but 7.5 Å more vacuum moved the energies of HN(CH₃)₂, CH₃ and Br by at most 0.001 eV (0.1% of their binding).", "method": "Plane-wave PAW DFT. rev-vdW-DF2 made the structures and vibrations, from starts that learned potentials proposed, and r²SCAN+rVV10, optB88-vdW and RPBE are single points on those structures. optB88-vdW is close kin to rev-vdW-DF2, so their agreement shows little, and RPBE has no dispersion, so it binds large fragments too weakly. A star marks what is adsorbed. Each fragment is alone in its cell on a clean face, where a film that grows is crowded and rough. Energies are electronic, with no zero-point energy unless they say so. The slab is Sc32Si32, with its lowest 32 atoms held, in a cell of 1.16 nm² by 25 Å, with a dipole correction. Its k-mesh is 2×2 shifted for structures and 3×3 for energies, which are extrapolated from a Gaussian smearing of 0.2 eV. Each energy had a search for lower electronic states. rev-vdW-DF2's also tested for a magnet, and the other methods have spin only where it found one. Free molecules and solids were relaxed in rev-vdW-DF2 too, in cells and meshes of their own, and each method has one cutoff for them and the slab. Atoms count as bonded within 1.22 times the sum of their covalent radii plus 0.1 Å, and hollows of different stacking aren't told apart. Wavenumbers are with the slab held still, so by the reduced mass the stretch of a bond to one of its atoms is too low, by up to about half where that atom is much the lighter.", "search": "The learned potential PET-MAD relaxed 112 starts, which were made by docking it at random sites. It then tried 64 changes to the lowest. Another learned potential relaxed 144 more starts. DFT relaxed 3 of the proposed structures.", "known_errors": ["Against 9 binding energies of H, O and small molecules on Ru, Rh and Ir, derived from measurements, the mean absolute error was 0.33 eV (29% of the mean size) in rev-vdW-DF2, 0.49 (43%) in r²SCAN+rVV10, 0.33 (29%) in optB88-vdW and 0.29 (25%) in RPBE. In rev-vdW-DF2, all of them were too strong. RPBE's error is mostly that of NH₃ and two alkanes, which it binds too weakly or not at all. In rev-vdW-DF2, 7 differences between them of over 0.2 eV (0.61 on average) were 25% off, and 100% had the right sign. So rev-vdW-DF2 missed our pass mark (0.2 eV and 25%, with differences under 50% off and 85% right in sign). Trends between faces are barely tested. No measured case had a halogen, a precursor or a large ligand, or was on Mo or a compound.", "A random 75 early fragments were searched again, about three times as hard and from another seed. In rev-vdW-DF2 that found a state over 0.1 eV lower (3% of a mean formation energy) in 6 of them, by at most 0.8 eV. The larger ones among them had had about 50 to 65 starts on PET-MAD, where later ones have 112."], "first_starts_that_became_something_else_on_PET-MAD": {"Cl* + I* + Si*": 108}, "formation_energy_eV": {"reaction": "HCl(g) + SiH4(g) + HI(g) → SiClI* + 3 H2(g)", "rev-vdW-DF2": -3.25, "r²SCAN+rVV10": -3.27, "optB88-vdW": -3.33, "RPBE": -2.47, "range": "0.86 eV, 28% of their mean size (0.08 eV without RPBE)", "signs": "agree"}, "in_rev-vdW-DF2": {"bonded": "Si to 2 Sc and 1 Si; I to 2 Sc", "bonds_to_the_slab_Å": {"Si2–Si(s)": [2.63], "Si2–Sc(s)": [2.74, 2.74], "I3–Sc(s)": [3.02, 3.02]}, "own_bonds_Å": {"Cl1–Si2": 2.18, "Si2–I3": 2.85}, "bader_charge_e": -1.19, "bader_charges_e": {"Cl1": -0.75, "Si2": 0.13, "I3": -0.57}, "work_function_eV": {"clean": 2.93, "with_it": 4.21}, "d_band_centre_of_the_bonded_atoms_when_clean_eV": 1.38, "largest_move_of_a_slab_atom_Å": 0.16, "wavenumbers_cm-1": "30 41 53 82 98 120 170 185 393", "poses_and_their_eV_above_it_on_the_structures_mesh": [["Si to 2 Sc and 1 Si; I to 2 Sc", 0.0], ["Si to 2 Sc and 1 Si; I to 2 Sc", 0.16]], "structure_Å": "Cl1 0.00 0.00 3.96; Si2 0.46 -0.42 1.87; I3 2.49 -2.29 2.58; Si(s) 1.15 -1.06 -0.58; Sc(s) 0.95 1.60 0.09; Sc(s) -1.51 -1.08 0.09; Sc(s) 1.39 -3.67 0.13; Sc(s) 3.77 -1.08 0.13"}, "run_times": ["a search for a fragment's poses with the learned potential PET-MAD (67 atoms): 551 s on 16 vCPUs (Intel Xeon).", "relaxations with a learned potential, and not DFT (67 atoms): 26 s on one shared H100.", "rev-vdW-DF2 relaxation of a slab, 4 runs (64 to 67 atoms): 48 to 131 s each on 16 vCPUs (AMD EPYC, Intel Xeon).", "rev-vdW-DF2 single point on a slab, with a search for lower electronic states, 3 runs (64 to 67 atoms): 26 to 256 s each on 16 vCPUs (AMD EPYC, Intel Xeon).", "r²SCAN+rVV10 single point on a slab, with a search for lower electronic states, 2 runs (64 to 67 atoms): 99 to 280 s each on 16 vCPUs (AMD EPYC, Intel Xeon).", "optB88-vdW single point on a slab, with a search for lower electronic states, 2 runs (64 to 67 atoms): 34 to 69 s each on 16 vCPUs (AMD EPYC, Intel Xeon).", "RPBE single point on a slab, with a search for lower electronic states, 2 runs (64 to 67 atoms): 27 to 48 s each on 16 vCPUs (AMD EPYC, Intel Xeon).", "rev-vdW-DF2 force constants of an adsorbate by finite differences in the DFT code (67 atoms): 241 s on 16 vCPUs (AMD EPYC)."]}